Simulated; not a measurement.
{"reaction": "[Fe(H₂O)₆]²⁺ + C₃H₄N₂ ⇌ [Fe(C₃H₄N₂)(H₂O)₅]²⁺ + H₂O", "what": "Binding of C₃H₄N₂, to give Fe(II) with 1 × imidazole, at a net charge of +2", "ligand": {"name": "imidazole", "as_a_neutral_molecule": "C₃H₄N₂", "SMILES_without_its_movable_protons,_and_with_its_donors_numbered": "c1c[n-:1]c[n:2]1"}, "about": "An equilibrium in water at 25 °C and infinite dilution, of the sort that decides what wet etches, cleans and polishes dissolve and keep in solution. A complex here has one central atom, and is given in its lowest form found, with whatever number of bound waters that has. Ions and ligands are crossed to fill series, so many of these species would really precipitate, polymerise or react further, or form too slowly to be seen, and none of that is considered.", "series": ["Binding of C₃H₄N₂, to give M(II) with 1 × imidazole, at a net charge of +2", "Binding of L, with a charge of 0, to give Fe(II) with 1 × L, at a net charge of +2", "Binding of C₃H₄N₂, to give Fe(II) with n × imidazole, at a net charge of +2"], "method": {"solvent": "There are two models of the water, both inside a continuum. The fuller one gives each solute 12 explicit outer waters, beyond any that are bound to its centre. The other has no outer waters. The continuum has no hydrogen bonds, and hydrates small or highly charged ions too weakly, so without outer waters a reaction that neutralises charge is often too favourable by many powers of ten.", "structures": "The learned potential OrbMol-v2, with a cheap continuum and corrections from DFT, searched the number of bound waters, the donors, the protons' places, the shape and the conformation. The lowest forms were then relaxed in B3LYP-D4 by PySCF, in C-PCM water with SMD's radii, with def2-SVP on H to F, def2-TZVP on heavier atoms (less the main groups' f functions), and diffuse functions on N, chalcogens and halogens. They were ranked by their free energy in ωB97M-V, the main method, less 8 kJ/mol for each bound water, which is our estimate of its gain from outer waters. The lowest was given outer waters, as were any close second and any likely form with one or two more bound waters, which may last only among outer ones. The lowest of those was then taken, by that method and the potential's vibrations, or by DFT's own where those were in doubt. It's used in every method. The model with no outer waters uses the form from which that cluster was begun, which needn't be its own lowest. Except under its clusters, a species is described below as it is with no outer waters.", "outer_waters": "The learned potential searched about 250 arrangements of the outer waters on that form, and B3LYP-D4 relaxed the whole of the likeliest cluster in which the solute keeps its protons and ligands. Its vibrations are from one-sided differences of DFT's forces, less the potential's estimate of their anharmonic error. A solute X has the chemical potential of X(H₂O)₁₂, less that of (H₂O)₁₂ at a twelfth of the liquid's concentration. One minimum so stands for the liquid's many arrangements. Bound waters may come off as it relaxes, which leaves more than 12 outer ones, and those further ones are subtracted at water's own chemical potential. The solute's conformation isn't searched again among the waters, so it may keep an inner hydrogen bond that they would really open. A free ligand, or an ion with only water's ligands, usually has the mean of two or three independent searches. Any CCSD(T) value with outer waters is ωB97M-V's, plus what CCSD(T) changes in the reaction without them, in which each proton is for this counted as H₃O⁺ less H₂O. There is none if a species has another form among the waters.", "free_energies": "All methods share the terms for nuclear motion: a rigid rotor with B3LYP-D4's unscaled harmonic vibrations, from differences of its forces, with Grimme's free-rotor entropy for modes under about 100 cm⁻¹. Small imaginary wavenumbers, which waters' nearly free turns often give, count as real. The terms include the spin's multiplicity and the symmetry number, which for a complex and its clusters is that of its donors on the nearest ideal polyhedron, halved if it's chiral and its ligand isn't. A linear complex has the whole molecule's, if that is larger. Other forms, conformers and orbital degeneracy aren't counted. Solutes are at 1 mol/L, and water is the pure liquid.", "energies": "Final energies are single points by PySCF, in the def2-TZVPD basis with density fitting, in SMD's continuum of water at 25 °C, with SMD18's radii for Br and I and at least 2 Å for each metal. Elements past Kr have def2's scalar-relativistic core potentials, and there is no other relativity, no spin–orbit coupling and no counterpoise correction. The second continuum is C-PCM, with 1.2 times the van der Waals radii (1.32 Å for H, and at least 2.4 Å for metals) and no surface tensions. The values in a vacuum are on the same structures. There most ions with two or more negative charges don't bind their last electrons, which only the basis holds in. Open shells are unrestricted. Several fillings of the centre's open shell were tried where its levels lie close.", "water": "With outer waters, a water molecule's chemical potential is the step from (H₂O)₁₂ to (H₂O)₁₃, by the means of about 16 searches of each. Without them, it's that of one molecule in the continuum, at 55.34 mol/L.", "properties": "Charges, spins and Wiberg's bond orders are of ωB97M-V's orbitals in SMD, in intrinsic atomic orbitals that are built on the free atoms' Hartree–Fock orbitals. The frontier levels are that calculation's too, where the lowest empty one is often a diffuse state, and the dipole is about the centre of mass.", "tests": "Of 464 species that were searched again with twice the starts, 13 came out over 14 kJ/mol lower with outer waters, which is 2.5 powers of ten in a constant, and 13 as much higher. The largest fall was 25 kJ/mol. Of 925 searches of outer waters on ions that had several, 1 ended over 25 kJ/mol above their middle one, or the lower of two. Such a stray is left out, but wouldn't be noticed in a complex with a ligand, which nearly always has only one. In 189 reactions with no outer waters, ωB97M-V/def2-QZVPPD was 2.9 kJ/mol from the main method on average (4.2% of their free energies' mean size). In 189 reactions with no outer waters, ωB97M-V by Psi4 was 0.9 kJ/mol from the main method on average (1.3% of their free energies' mean size).", "runs": "The runs below include those on rival forms, whose warnings needn't apply to the forms that are used."}, "results": [{"model": "with 12 outer waters", "equation": "[Fe(H₂O)₆]²⁺ + C₃H₄N₂ ⇌ [Fe(C₃H₄N₂)(H₂O)₅]²⁺ + H₂O", "known_error": "Against 553 binding constants that were measured, or follow from measured constants, ωB97M-V's values with 12 outer waters were 2.5 powers of ten off on average (50% of their mean size), with a mean error of +1.8. The other methods' average misses were: PBE0-D3(BJ) 3.3, r²SCAN-D4 2.9, CCSD(T) 2.5 (on 131). Between like-charged cases that differ only in the ion or the ligand, the 2741 changes were off by 67% of their measured mean size, and 92% of the 1754 of a power of ten or more had the right sign. Within one oxidation state, the 2708 changes were off by 67% of their measured mean size, and 92% of the 1736 of a power of ten or more had the right sign. The check of ωB97M-V, whose marks were 2 powers of ten, 50% and 85%, was missed. For the 270 with a ligand that we class, like this one, as binding by one donor, the mean error was +0.3, with a standard deviation of 1.9. For the 78 with this case's charges, the mean error was +2.4, with a standard deviation of 1.8. For the 8 with this ion, the mean error was +4.6, with a standard deviation of 3.8. For the 24 with this ligand, the mean error was +1.0, with a standard deviation of 1.2.", "scatter": "Independent searches of one solute's outer waters scatter by about 6 kJ/mol, which here is a standard deviation of about 1.3 in the value.", "log₁₀ K of binding": {"ωB97M-V": 4.6, "PBE0-D3(BJ)": 3.9, "r²SCAN-D4": 4.5}, "agreement": "The 3 methods agree in sign, and span 0.7, or 15% of ωB97M-V's value. They share the structures and the model of the water, whose errors aren't in that spread."}, {"model": "with no outer waters", "equation": "[Fe(H₂O)₆]²⁺ + C₃H₄N₂ ⇌ [Fe(C₃H₄N₂)(H₂O)₅]²⁺ + H₂O", "known_error": "Against 553 binding constants that were measured, or follow from measured constants, ωB97M-V's values with no outer waters were 9.3 powers of ten off on average (185% of their mean size), with a mean error of +9.3. The other methods' average misses were: PBE0-D3(BJ) 10.0, r²SCAN-D4 10.1, LC-ωPBE-D3(BJ) 10.4, CCSD(T) 9.1 (on 188). Between like-charged cases that differ only in the ion or the ligand, the 2741 changes were off by 121% of their measured mean size, and 93% of the 1754 of a power of ten or more had the right sign. Within one oxidation state, the 2708 changes were off by 120% of their measured mean size, and 93% of the 1736 of a power of ten or more had the right sign. The check of ωB97M-V, whose marks were 2 powers of ten, 50% and 85%, was missed. For the 270 with a ligand that we class, like this one, as binding by one donor, the mean error was +6.9, with a standard deviation of 5.1. For the 78 with this case's charges, the mean error was +4.3, with a standard deviation of 3.5. For the 8 with this ion, the mean error was +8.9, with a standard deviation of 8.7. For the 24 with this ligand, the mean error was +1.2, with a standard deviation of 1.1.", "log₁₀ K of binding": {"ωB97M-V": 2.8, "PBE0-D3(BJ)": 3.3, "r²SCAN-D4": 2.8, "LC-ωPBE-D3(BJ)": 3.8}, "agreement": "The 4 methods agree in sign, and span 1.0, or 36% of ωB97M-V's value. They share the structures and the model of the water, whose errors aren't in that spread.", "in_another_continuum": {"ωB97M-V in C-PCM": 4.6}}], "free_energy's_parts_kJ_per_mol": {"ωB97M-V energy in a vacuum": -123.7, "ωB97M-V SMD solvation": 93.5, "B3LYP-D4 nuclear motion, with spin and symmetry": 14.4, "total with no outer waters": -15.8, "ωB97M-V change to the model with outer waters": -10.5, "total with 12 outer waters": -26.4}, "species": [{"species": "[Fe(H₂O)₆]²⁺", "spin": "quintet", "spins_tried": ["quintet"], "ωB97M-V_⟨S²⟩": 6.005, "coordination_number": 6, "shape": "octahedral", "bonds_to_the_centre": [{"donor": "H₂O", "B3LYP-D4_lengths_Å": [2.141, 2.148, 2.154, 2.154, 2.155, 2.157], "ωB97M-V_bond_orders": [0.17, 0.17, 0.16, 0.16, 0.16, 0.16]}], "ωB97M-V_charges_e": {"Fe": 1.45, "H₂O, on average": 0.09}, "ωB97M-V_spin_on_the_centre": 3.8, "most_positive_proton": {"on": "O", "ωB97M-V_charge_e": 0.437, "B3LYP-D4_bond_length_Å": 0.971}, "ωB97M-V_levels_eV": {"highest filled": -8.986, "lowest empty": 0.289}, "ωB97M-V_dipole_D": 6.34, "ωB97M-V_SMD_solvation_energy_kJ_per_mol": -913.9, "B3LYP-D4_zero_point_energy_kJ_per_mol": 380.4, "symmetry_number": 24, "searched": {"relaxations by the learned potential": 264, "constitutions ranked by DFT": 10, "forms that DFT began to relax": 6}, "other_forms": [{"form": "[Fe(H₂O)₅]²⁺", "spin": "quintet", "shape": "trigonal bipyramidal", "donors": {"H₂O": 5}, "free_energy_above_it_with_no_outer_waters_kJ_per_mol": {"ωB97M-V": 20.1, "PBE0-D3(BJ)": 16.0, "r²SCAN-D4": 21.0, "LC-ωPBE-D3(BJ)": 14.2}}], "its_clusters_with_outer_waters": [{"hydrogen_bonds_given_to_the_outer_waters": 12, "hydrogen_bonds_taken_from_them": 2, "ωB97M-V_charge_on_them_e": 0.67, "B3LYP-D4_bonds_to_the_centre_Å": {"H₂O": [2.131, 2.146, 2.166, 2.175, 2.197, 2.209]}, "ωB97M-V_chemical_potential_less_that_with_no_outer_waters_kJ_per_mol": -25.3}, {"hydrogen_bonds_given_to_the_outer_waters": 11, "hydrogen_bonds_taken_from_them": 3, "ωB97M-V_charge_on_them_e": 0.6, "B3LYP-D4_bonds_to_the_centre_Å": {"H₂O": [2.154, 2.155, 2.157, 2.172, 2.178, 2.193]}, "ωB97M-V_chemical_potential_less_that_with_no_outer_waters_kJ_per_mol": -16.6}, {"hydrogen_bonds_given_to_the_outer_waters": 12, "hydrogen_bonds_taken_from_them": 3, "ωB97M-V_charge_on_them_e": 0.61, "B3LYP-D4_bonds_to_the_centre_Å": {"H₂O": [2.089, 2.152, 2.157, 2.18, 2.237, 2.241]}, "ωB97M-V_chemical_potential_less_that_with_no_outer_waters_kJ_per_mol": -15.1}]}, {"species": "C₃H₄N₂", "spin": "singlet", "the_ligands'_movable_protons_are_on": {"ring N": 1}, "most_positive_proton": {"on": "N", "ωB97M-V_charge_e": 0.364, "B3LYP-D4_bond_length_Å": 1.018}, "ωB97M-V_most_negative_donor's_charge_e": -0.49, "ωB97M-V_levels_eV": {"highest filled": -8.855, "lowest empty": 1.302}, "ωB97M-V_dipole_D": 5.42, "ωB97M-V_SMD_solvation_energy_kJ_per_mol": -39.2, "B3LYP-D4_zero_point_energy_kJ_per_mol": 186.9, "symmetry_number": 1, "searched": {"relaxations by the learned potential": 132, "constitutions ranked by DFT": 1, "forms that DFT began to relax": 1}, "its_clusters_with_outer_waters": [{"hydrogen_bonds_given_to_the_outer_waters": 1, "hydrogen_bonds_taken_from_them": 1, "ωB97M-V_charge_on_them_e": -0.06, "ωB97M-V_chemical_potential_less_that_with_no_outer_waters_kJ_per_mol": 12.3}, {"hydrogen_bonds_given_to_the_outer_waters": 1, "hydrogen_bonds_taken_from_them": 2, "ωB97M-V_charge_on_them_e": -0.07, "ωB97M-V_chemical_potential_less_that_with_no_outer_waters_kJ_per_mol": 14.3}, {"hydrogen_bonds_given_to_the_outer_waters": 1, "hydrogen_bonds_taken_from_them": 2, "ωB97M-V_charge_on_them_e": -0.08, "ωB97M-V_chemical_potential_less_that_with_no_outer_waters_kJ_per_mol": 11.4}]}, {"species": "[Fe(C₃H₄N₂)(H₂O)₅]²⁺", "spin": "quintet", "spins_tried": ["quintet"], "ωB97M-V_⟨S²⟩": 6.006, "coordination_number": 6, "shape": "octahedral", "opposite_each_other": ["H₂O and H₂O", "H₂O and H₂O", "H₂O and ring N of C₃H₄N₂"], "bonds_to_the_centre": [{"donor": "ring N of C₃H₄N₂", "B3LYP-D4_lengths_Å": [2.109], "ωB97M-V_bond_orders": [0.24]}, {"donor": "H₂O", "B3LYP-D4_lengths_Å": [2.166, 2.172, 2.185, 2.188, 2.19], "ωB97M-V_bond_orders": [0.15, 0.15, 0.15, 0.15, 0.15]}], "ωB97M-V_charges_e": {"Fe": 1.43, "C₃H₄N₂": 0.14, "H₂O, on average": 0.09}, "ωB97M-V_spin_on_the_centre": 3.79, "the_ligands'_movable_protons_are_on": {"ring N": 1}, "most_positive_proton": {"on": "O", "ωB97M-V_charge_e": 0.434, "B3LYP-D4_bond_length_Å": 0.971}, "ωB97M-V_levels_eV": {"highest filled": -8.844, "lowest empty": 0.375}, "ωB97M-V_dipole_D": 7.6, "ωB97M-V_SMD_solvation_energy_kJ_per_mol": -828.9, "B3LYP-D4_zero_point_energy_kJ_per_mol": 509.0, "symmetry_number": 4, "searched": {"relaxations by the learned potential": 528, "constitutions ranked by DFT": 24, "forms that DFT began to relax": 11}, "other_forms": [{"form": "[Fe(C₃H₄N₂)(H₂O)₄]²⁺", "spin": "quintet", "shape": "trigonal bipyramidal", "donors": {"ring N of C₃H₄N₂": 1, "H₂O": 4}, "the_ligands'_movable_protons_are_on": {"ring N": 1}, "free_energy_above_it_with_no_outer_waters_kJ_per_mol": {"ωB97M-V": 10.6, "PBE0-D3(BJ)": 6.8, "r²SCAN-D4": 9.7, "LC-ωPBE-D3(BJ)": 5.0}}, {"form": "[Fe(C₃H₄N₂)(H₂O)₆]²⁺", "spin": "quintet", "shape": "pentagonal bipyramidal", "donors": {"ring N of C₃H₄N₂": 1, "H₂O": 6}, "the_ligands'_movable_protons_are_on": {"ring N": 1}, "free_energy_above_it_with_no_outer_waters_kJ_per_mol": {"ωB97M-V": 31.1, "PBE0-D3(BJ)": 34.8, "r²SCAN-D4": 28.6, "LC-ωPBE-D3(BJ)": 37.2}}], "B3LYP-D4_harmonic_wavenumbers_cm⁻¹": "8 44 51 66 81 89 100 102 106 112 127 135 137 147 157 169 179 198 237 266 285 290 308 330 334 352 373 396 479 509 514 516 531 618 656 690 764 864 894 932 959 1072 1098 1137 1196 1276 1369 1457 1533 1576 1576 1576 1581 1582 1588 3275 3286 3293 3596 3750 3754 3755 3756 3757 3825 3830 3830 3833 3834", "B3LYP-D4_atoms_Å": "Fe 0.000 0.000 0.000; C 2.876 2.428 -2.076; C 2.494 1.570 -1.076; N 1.146 1.289 -1.213; C 0.721 1.965 -2.276; N 1.739 2.661 -2.818; H 3.831 2.883 -2.320; H 3.090 1.141 -0.275; H -0.293 1.970 -2.668; O -1.204 -1.327 1.255; O 0.644 -1.762 -1.130; O 1.590 -0.339 1.431; O -1.757 0.177 -1.265; O -0.736 1.637 1.247; H -2.614 0.329 -0.835; H -1.996 -1.684 0.822; H 1.307 -2.327 -0.701; H -0.068 2.278 1.539; H 1.369 -0.298 2.375; H -1.917 -0.511 -1.930; H 2.140 -1.132 1.325; H -0.740 -2.099 1.618; H 1.673 3.259 -3.641; H -0.051 -2.369 -1.434; H -1.451 2.171 0.863", "its_clusters_with_outer_waters": [{"hydrogen_bonds_given_to_the_outer_waters": 10, "hydrogen_bonds_taken_from_them": 1, "ωB97M-V_charge_on_them_e": 0.61, "B3LYP-D4_bonds_to_the_centre_Å": {"ring N of C₃H₄N₂": [2.124], "H₂O": [2.14, 2.185, 2.198, 2.199, 2.207]}, "ωB97M-V_chemical_potential_less_that_with_no_outer_waters_kJ_per_mol": -25.9}], "the_first_cluster's_B3LYP-D4_atoms_Å": "Fe 0.000 0.000 0.000; C 3.335 1.339 -2.375; C 2.741 0.544 -1.427; N 1.413 0.906 -1.301; C 1.206 1.900 -2.156; N 2.345 2.188 -2.820; H 4.349 1.378 -2.764; H 3.176 -0.255 -0.832; H 0.266 2.423 -2.316; O -1.402 -0.881 1.356; O 0.457 -2.020 -0.738; O 1.469 -0.109 1.614; O -1.611 0.121 -1.504; O -0.664 1.969 0.719; H -2.480 0.407 -1.135; H -2.205 -1.211 0.899; H 0.736 -2.692 -0.070; H -0.094 2.374 1.407; H 1.002 0.099 2.450; H -1.783 -0.782 -1.846; H 1.992 -0.915 1.821; H -1.119 -1.644 1.921; H 2.449 2.911 -3.529; H -0.359 -2.390 -1.143; H -1.555 1.926 1.140; O -3.577 0.026 3.885; H -2.859 0.068 4.536; H -3.589 -0.913 3.581; O -3.145 1.845 1.922; H -3.284 1.183 2.651; H -3.525 2.677 2.240; O 1.114 -3.884 1.170; H 1.433 -4.765 0.923; H 1.829 -3.467 1.712; O 2.696 -2.339 2.714; H 2.182 -2.189 3.544; H 3.628 -2.397 2.970; O 0.696 3.024 2.923; H 1.666 3.059 2.945; H 0.403 3.895 3.232; O -0.873 -3.055 2.908; H -0.304 -2.709 3.633; H -0.257 -3.530 2.305; O -3.601 -2.595 2.970; H -2.662 -2.897 2.999; H -4.108 -3.244 3.481; O -0.258 0.559 3.776; H -0.005 1.494 3.610; H -0.971 0.361 3.144; O -4.053 0.691 -0.344; H -4.761 1.185 -0.782; H -3.825 1.195 0.478; O -3.774 -1.988 0.261; H -4.108 -1.075 0.117; H -3.932 -2.229 1.200; O -2.027 -2.627 -1.741; H -2.704 -2.560 -1.026; H -2.378 -3.240 -2.403; O 0.855 -1.787 4.668; H 0.517 -0.878 4.491; H 0.899 -1.882 5.631"}], "run_times": ["a search by a learned potential (OrbMol-v2, with a cheap continuum), with single points by B3LYP-D4 in C-PCM water in PySCF, 4 runs (3 to 28 atoms): 18 to 398 s each on 8 vCPUs (AMD EPYC).", "relaxation of the likeliest forms by B3LYP-D4 in C-PCM water, in PySCF, 2 runs (19 to 22 atoms): 346 to 1,075 s each on 8 vCPUs (AMD EPYC).", "a search by a learned potential (OrbMol-v2, with a cheap continuum), with single points and forces by B3LYP-D4 in C-PCM water in PySCF, 3 runs (22 to 28 atoms): 222 to 1,037 s each on 8 vCPUs (AMD EPYC, Intel Xeon).", "relaxation of the likeliest forms by B3LYP-D4 in C-PCM water, in PySCF, 2 runs (3 to 9 atoms): 17 to 33 s each on 4 vCPUs (AMD EPYC).", "vibrations by B3LYP-D4 in C-PCM water, in PySCF, 2 runs (3 to 9 atoms): 5 to 77 s each on 4 vCPUs (AMD EPYC).", "def2-TZVPD single points in PySCF, in four functionals in SMD water, and in ωB97M-V also in C-PCM and a vacuum, 12 runs (3 to 28 atoms): 11 to 1,396 s each on 4 vCPUs (AMD EPYC).", "vibrations by B3LYP-D4 in C-PCM water, in PySCF, 6 runs (16 to 28 atoms): 232 to 1,511 s each on 16 vCPUs (AMD EPYC, Intel Xeon).", "a search of outer waters by a learned potential (OrbMol-v2, with a cheap continuum), 7 runs (45 to 61 atoms): 600 to 1,605 s each on 32 vCPUs (AMD EPYC, Intel Xeon).", "relaxation with outer waters by B3LYP-D4 in C-PCM water, in PySCF, 6 runs (45 to 55 atoms): 362 to 2,263 s each on 16 vCPUs (AMD EPYC, Intel Xeon).", "vibrations with outer waters by B3LYP-D4 in C-PCM water, in PySCF, 17 runs (45 to 61 atoms): 1,220 to 2,252 s each on 32 vCPUs (AMD EPYC, Intel Xeon).", "def2-TZVPD single points in PySCF, in three functionals in SMD water, 6 runs (45 to 55 atoms): 519 to 1,349 s each on 16 vCPUs (AMD EPYC, Intel Xeon).", "relaxation of the likeliest forms by B3LYP-D4 in C-PCM water, in PySCF, 2 runs (25 to 28 atoms): 910 to 2,178 s each on 16 vCPUs (AMD EPYC, Intel Xeon).", "relaxation with outer waters by B3LYP-D4 in C-PCM water, in PySCF (61 atoms): 1,398 s on 32 vCPUs (AMD EPYC).", "def2-TZVPD single points in PySCF, in three functionals in SMD water (61 atoms): 1,442 s on 32 vCPUs (Intel Xeon)."]}